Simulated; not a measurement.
{"title": "Selective deposition: the packing of a layer of Si(nPr)(OMe)₃ [trimethoxy(propyl)silane] on amorphous TiO₂ with 4.1 OH per nm²", "series": [{"series": "Selective deposition: a layer of Si(nPr)(OMe)₃ [trimethoxy(propyl)silane] on each surface", "what_changes": "the surface"}, {"series": "Selective deposition: a layer of each inhibitor on amorphous TiO₂ with 4.1 OH per nm²", "what_changes": "the inhibitor"}], "layer": "a layer of SiC₅H₁₃O₂ from Si(nPr)(OMe)₃, held by Si–O and O–Ti bonds, in place of some of the face's H", "equation": "Si(nPr)(OMe)₃ + H* → SiC₅H₁₃O₂* + CH₄O", "notation": "A star marks what is bound to the surface.", "method": {"slab": "The slab is a free film of fixed area, which a learned potential quenched from the melt and r²SCAN+rVV10 relaxed. Its lower part is held, and its back is bare. r²SCAN+rVV10 chose the places of three split water molecules on top, and found none of the potential's annealed forms lower. For this record DFT relaxed all but the 47 held atoms of the slab's 117 (Ti₃₆H₆O₇₅), in a periodic cell of 13.00 by 13.00 Å at 120° (1.46 nm²) that is 30 Å high.", "dft": "Plane-wave PAW DFT, with a cutoff of 540 eV (around which the plane waves fade out), the Γ point alone, Gaussian smearing of 0.01 eV and a dipole correction. Each gas is one molecule in a box, at the same cutoff. Structures were converged on r²SCAN+rVV10's own forces, nearly always to 0.04 eV/Å, and to 0.1 unless a doubt says otherwise, by our optimiser, in which a learned potential only chooses the next point. Each energy is then a single point with a search for lower electronic states, magnetic ones included. The values in HSE06-D3(BJ), optB88-vdW, rev-vdW-DF2 and ωB97M-V are such single points on r²SCAN+rVV10's structures, and not those methods' own minima or saddles.", "form": "Its form is the product of a first reaction on the clean face: exchange of its OMe with the face's O–H. Our rule on r²SCAN+rVV10's rates picked it as the likeliest to last, of the forms that were calculated.", "search": "Molecules were added one at a time, from 333 starts in all, which the potential PET-MAD (PET-MAD-S 1.6, learned from r²SCAN without spin), with D3(BJ) added, relaxed and ranked. In that search each took the lowest site that was left, and the earlier ones kept theirs, though DFT may have preferred other sites at each coverage. The best were also annealed from 450 K with a second learned potential. At each listed coverage DFT took a few steps from the best few of each search, and relaxed the lowest. A lower packing may exist.", "lower_forms": "In r²SCAN+rVV10, the search for a precursor's reactions on this layer found the layer with a hole 0.10 eV lower. In r²SCAN+rVV10, the search for a molecule's loss from this layer found the cell with 3 molecules 0.07 eV lower. DFT relaxed each such form, in which molecules or protons have moved. The energies below are the lowest forms', but the structures, their other properties and the run times are the first search's."}, "known_errors": ["This method's transition states missed our check against measurements: r²SCAN+rVV10 put 18 of 19, mostly of small molecules on silicon and metals, lower against the gas than experiments do, and was off by 0.38 eV on average (76% of their mean size, or 3.7 decades in a rate at 250 °C), and rev-vdW-DF2 by 0.30 eV (59%). A second check judged r²SCAN+rVV10's mean errors by pass marks that we fixed beforehand. Its measurements are mostly of small molecules, and its desorptions mostly of weakly bound ones, near 200 K. The 55 free-energy barriers to desorption from metals were 22% off, mostly too high, which passes, but is no better than guessing one value for all (rev-vdW-DF2 was 30% off, mostly too low, and misses). Without Au and Ag r²SCAN+rVV10's error is 32%, which would miss. The 31 on bare oxides and graphite were 18% off, which passes (rev-vdW-DF2 was 29% off, and misses). The 20 prefactors of desorption were 1.5 decades off, mostly too high, which only just passes, but is no better than guessing one value for all. The 16 free-energy barriers to a first reaction on metals were 26% off, mostly too low, which misses (rev-vdW-DF2 was 26% off, mostly too low, and misses). The 14 free-energy barriers to a layer's decomposition on metals were 51% off, mostly too high, which misses, and is no better than guessing one value for all (rev-vdW-DF2 was 50% off, and misses). The worst was four times too high, in a perfect layer that left its fragments no free site, and 3 more layers gave no value. The 10 chances that a precursor reacts at a collision were 4.2 decades off, too high in 8, which misses, and is no better than guessing one value for all (rev-vdW-DF2 was 4.0 decades off, too high in 8, and misses). About half of those references are our estimates from the dose that saturates a face, whereas the calculation is for its best site. The 12 chances that H₂ or CH₄ reacts at a collision with a metal were 1.6 decades off, too high in 12, which passes (rev-vdW-DF2 was 1.0 decades off, too high in 10, and passes). The 43 full layers' densities were 27% off, which misses. On metals the outcome was right for 42 of 43 molecules that react on heating, and 18 of 27 that leave whole, which misses. Another 5 of its slowest cases hadn't ended. No rate was checked for a precursor of Mo, Ru or Hf, on a native oxide, or for any precursor on a layer.", "Of 30 random early layers that were searched again, twice as hard and from another seed, 28 (nine on conductors) were compared in r²SCAN+rVV10, as the other two had since been given another form. The full layer's count changed in 10 (36%), by one molecule in seven and by two in three, so its density is rough. At the same coverage the mean energy of adding moved by 0.05 eV on average (4% of its mean size), either way. The first molecule's moved by over 0.1 eV in five, and by 0.69 eV (32%) at most.", "This is one patch of 1.5 nm² of one glass, whose sites differ from each other and from other patches'. It has a hollow about 5 Å deep. In r²SCAN+rVV10 its three water molecules gain 1.35, 1.05 and 0.44 eV in turn, so the last is too weakly bound to stay even in moist air, and the second would probably desorb in a hot, dry reactor.", "Every molecule takes one form, that of the first on the clean face, and counts only if it lies about as close to the face as that. Later reactions, such as further bonds to the face or cross-links, are left out, as are the barriers to adding each molecule. The cell holds a whole number of molecules, so the density comes in steps of 0.68 per nm². A real layer has disorder and gaps that so small a cell can't show.", "Energies are electronic ones, extrapolated to no smearing, with no zero-point, thermal or entropy terms and no spin–orbit coupling. They hold for this slab and coverage, and the slab's size wasn't varied for this case.", "These are calculated steps on ideal slabs, and no forecast of whether or where a film grows, even where the methods agree. A rule that we built on such steps called 22 of 50 published cases of selective deposition rightly (44%), where always saying “no selectivity” gets 25."], "doubts": ["Some of these results are doubtful; see the notes after them."], "coverages": {"about": "An energy of adding is the equation's, for each molecule that was added since the row before, and is negative where that is favourable. Heights are those of each molecule's top atom above the clean face's four highest heavy atoms. The hidden share and the widest opening (a circle's diameter) are of the molecules' van der Waals spheres, seen from straight above. The spacing is the mean distance to the nearest molecule's foot. Charges are Bader's, for each molecule's largest fragment. All but the energies are r²SCAN+rVV10's.", "in_order": [{"molecules": 0, "per_nm2": 0.0, "protons_on_the_face": {"O–H": 6}, "dipole_e_Å": 0.3, "levels_from_the_vacuum_eV": {"highest_filled": -7.82, "lowest_empty": -4.6}}, {"molecules": 1, "per_nm2": 0.7, "energy_of_adding_eV": {"r²SCAN+rVV10": -1.25, "rev-vdW-DF2": -1.06, "optB88-vdW": -1.29, "HSE06-D3(BJ)": -1.37, "ωB97M-V": -1.32}, "bonds_to_the_face": {"Si–O": {"for_each_molecule": 1.0, "mean_Å": 1.61}, "O–Ti": {"for_each_molecule": 1.0, "mean_Å": 2.23}}, "heights_Å": [3.4], "spacing_Å": 13.0, "hidden_share": 0.31, "widest_opening_Å": 7.4, "charge_e": 0.9, "protons_on_the_face": {"O–H": 5}, "dipole_e_Å": 0.68, "levels_from_the_vacuum_eV": {"highest_filled": -7.19, "lowest_empty": -4.13}}, {"molecules": 2, "per_nm2": 1.4, "bonds_to_the_face": {"Si–O": {"for_each_molecule": 1.0, "mean_Å": 1.63}, "O–Ti": {"for_each_molecule": 0.5, "mean_Å": 2.23}}, "heights_Å": [2.6, 3.2], "spacing_Å": 6.5, "hidden_share": 0.63, "widest_opening_Å": 5.3, "charge_e": 0.88, "protons_on_the_face": {"O–H": 4}, "dipole_e_Å": 0.77, "levels_from_the_vacuum_eV": {"highest_filled": -6.96, "lowest_empty": -4.02}}, {"molecules": 3, "per_nm2": 2.0, "is": "the full layer", "bonds_to_the_face": {"Si–O": {"for_each_molecule": 1.0, "mean_Å": 1.63}, "O–Ti": {"for_each_molecule": 0.3, "mean_Å": 2.22}}, "heights_Å": [2.7, 4.3, 5.1], "spacing_Å": 5.7, "hidden_share": 0.84, "widest_opening_Å": 2.9, "charge_e": 0.86, "protons_on_the_face": {"O–H": 3}, "dipole_e_Å": 0.93, "levels_from_the_vacuum_eV": {"highest_filled": -6.54, "lowest_empty": -3.84}}, {"molecules": 4, "per_nm2": 2.7, "is": "one more than the full layer", "bonds_to_the_face": {"Si–O": {"for_each_molecule": 1.0, "mean_Å": 1.63}, "O–Ti": {"for_each_molecule": 0.2, "mean_Å": 2.2}}, "heights_Å": [2.9, 3.5, 5.2, 6.3], "spacing_Å": 4.5, "hidden_share": 0.98, "widest_opening_Å": 0.9, "charge_e": 0.86, "protons_on_the_face": {"O–H": 2}, "dipole_e_Å": 1.19, "levels_from_the_vacuum_eV": {"highest_filled": -6.3, "lowest_empty": -3.54}}]}, "full_layer": {"criterion": "By our own criterion the layer is full once further molecules would each gain over 0.9 eV less than the first, on average. That includes 0.3 eV, as its first molecule lies deeper than in the separate calculation on the clean face. The rest is, roughly and within bounds of our own, how much more weakly a molecule could bind and still be taken up and stay at 200 °C.", "molecules": 3, "per_nm2": 2.0, "count_by_each_method_among_the_listed_coverages": {"r²SCAN+rVV10": 3, "rev-vdW-DF2": 3, "optB88-vdW": 4, "HSE06-D3(BJ)": 3, "ωB97M-V": 3}}, "values": [{"quantity": "the energy of adding the first molecule", "eV": {"r²SCAN+rVV10": -1.25, "rev-vdW-DF2": -1.06, "optB88-vdW": -1.29, "HSE06-D3(BJ)": -1.37, "ωB97M-V": -1.32}, "agreement": "The slab's 5 methods with dispersion agree on the sign, and span 0.31 eV, or 25% of r²SCAN+rVV10's value."}, {"quantity": "the mean energy of adding a molecule, up to the full layer", "eV": {"r²SCAN+rVV10": -0.95, "rev-vdW-DF2": -0.82, "optB88-vdW": -1.09, "HSE06-D3(BJ)": -1.14, "ωB97M-V": -1.06}, "agreement": "The slab's 5 methods with dispersion agree on the sign, and span 0.32 eV, or 34% of r²SCAN+rVV10's value."}], "structure": {"about": "The full layer as r²SCAN+rVV10 relaxed it, in Å, without the hydrogens on carbon. The vacuum lies along +z.", "cell_in_the_plane": [[13.0, 0.0], [-6.5, 11.26]], "molecules": ["Si 0.15 9.69 18.13; C 0.69 11.96 20.75; C 0.71 12.26 19.26; C -0.33 11.45 18.47; C 0.14 7.37 19.46; O -0.11 8.78 19.46; C 2.75 9.48 18.86; O 1.80 9.59 17.78", "Si 7.18 11.50 16.56; C 8.78 15.36 17.26; C 8.78 13.84 17.07; C 7.38 13.33 16.71; C 6.75 9.68 18.55; O 6.88 11.01 18.08; C 9.63 10.33 16.55; O 8.42 10.67 15.88", "Si 5.55 6.06 19.18; C 9.71 5.66 18.46; C 8.33 6.29 18.56; C 7.25 5.32 19.05; C 5.86 7.26 21.54; O 5.51 7.36 20.17; C 4.62 3.57 19.68; O 4.49 4.98 19.79"], "atoms_of_the_face_that_they_are_bonded_to": "Ti 2.65 9.93 15.75; O 5.89 11.15 15.58; O 5.04 6.64 17.75; O -0.59 9.05 16.85"}, "notes_on_the_results": {"doubts": ["Its first molecule's energy is -1.25 eV in r²SCAN+rVV10, where the separate calculation of its reactions on the clean face gave -0.53, at another site or in another pose or cell."]}, "run_times": ["search for a layer's packing with the learned potential PET-MAD and D3(BJ), 5 runs (138 to 222 atoms): 393 to 1,073 s each on 32 vCPUs (AMD EPYC).", "r²SCAN+rVV10 relaxation, with the learned potential PET-MAD choosing the steps, 3 runs (117 to 157 atoms): 31 to 108 s each on 16 vCPUs (AMD EPYC).", "r²SCAN+rVV10 single point, with a search for lower electronic states, 7 runs (117 to 197 atoms): 110 to 201 s each on 16 vCPUs (AMD EPYC, Intel Xeon).", "anneals by molecular dynamics, and relaxations with a learned potential, and not DFT, 4 runs (137 to 197 atoms): 136 to 151 s each on one shared H100.", "r²SCAN+rVV10 start of a relaxation, with the learned potential PET-MAD choosing the steps, 20 runs (137 to 197 atoms): 52 to 206 s each on 16 vCPUs (AMD EPYC, Intel Xeon).", "r²SCAN+rVV10 relaxation of a molecule in the DFT code, with the learned potential PET-MAD choosing the steps, 2 runs (6 to 26 atoms): 13 to 137 s each on 8 vCPUs (AMD EPYC, Intel Xeon).", "r²SCAN+rVV10 single point of a molecule in the DFT code, with a search for lower electronic states, 2 runs (6 to 26 atoms): 17 to 79 s each on 8 vCPUs (AMD EPYC).", "search for a layer's weakest molecule with the learned potential PET-MAD and D3(BJ) (180 atoms): 52 s on 16 vCPUs (AMD EPYC).", "rev-vdW-DF2 single point, with a search for lower electronic states, 6 runs (117 to 197 atoms): 62 to 252 s each on 16 vCPUs (AMD EPYC, Intel Xeon).", "optB88-vdW single point, with a search for lower electronic states, 6 runs (117 to 197 atoms): 57 to 214 s each on 16 vCPUs (AMD EPYC, Intel Xeon).", "HSE06-D3(BJ) single point, with a search for lower electronic states (117 atoms): 19 s on one H200.", "ωB97M-V single point, with a search for lower electronic states (117 atoms): 38 s on one H200.", "HSE06-D3(BJ) single point, with a search for lower electronic states, 4 runs (137 to 197 atoms): 457 to 1,245 s each on 16 vCPUs (AMD EPYC, Intel Xeon).", "ωB97M-V single point, with a search for lower electronic states, 3 runs (137 to 177 atoms): 1,441 to 1,638 s each on 16 vCPUs (AMD EPYC).", "ωB97M-V single point, with a search for lower electronic states, 2 runs (157 to 197 atoms): 53 to 55 s each on one H100.", "HSE06-D3(BJ) single point, with a search for lower electronic states (157 atoms): 22 s on one H100.", "rev-vdW-DF2 single point of a molecule in the DFT code, with a search for lower electronic states, 2 runs (6 to 26 atoms): 13 to 47 s each on 8 vCPUs (AMD EPYC).", "optB88-vdW single point of a molecule in the DFT code, with a search for lower electronic states, 2 runs (6 to 26 atoms): 13 to 48 s each on 8 vCPUs (AMD EPYC, Intel Xeon).", "HSE06-D3(BJ) single point of a molecule in the DFT code, with a search for lower electronic states (26 atoms): 10 s on one H200.", "ωB97M-V single point of a molecule in the DFT code, with a search for lower electronic states (26 atoms): 22 s on one H100.", "HSE06-D3(BJ) single point of a molecule in the DFT code, with a search for lower electronic states (6 atoms): 14 s on 8 vCPUs (AMD EPYC).", "ωB97M-V single point of a molecule in the DFT code, with a search for lower electronic states (6 atoms): 36 s on 8 vCPUs (AMD EPYC)."]}